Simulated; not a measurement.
{"formula": "BaCrO4", "space_group": "P2_1/c", "property": "refractive index and optical absorption", "method": {"name": "r²SCAN by independent particles, moved to HSE06's gap, without excitons, local fields, phonons or spin–orbit coupling", "program": "dft", "known_error": "In our tests on 54 crystals with direct gaps over 1.2 eV, it missed the refractive index measured below the gap by 3% on average, while Abbe numbers were about a quarter too high, and absorption near the edge was often only half the measured."}, "notes": ["The chromate ion also absorbs light below this gap, by an excitation within the ion, so the gap is no edge of absorption. The onsets and the Abbe number are then too high, and the index too low.", "The onsets share the error of HSE06's gap. We have no test on chromates, and in our tests on 35 oxides of other early transition metals with wide gaps, HSE06 lay 1.0 eV above the measured edge of absorption on average.", "Coordinates of k are in the reciprocal axes of the conventional cell.", "The remaining notes are on the crystal's structure and ground state.", "In a chromate or an alkali metal's vanadate, the gap in r²SCAN can be too wide, as four were by 15 to 23% in our tests."], "structure": {"cell": {"a": 7.006, "b": 7.715, "c": 9.024, "beta": 127.08}, "sites": [["Ba", "4e", 0.1723, 0.1623, 0.2752], ["Cr", "4e", 0.3039, 0.6704, 0.1935], ["O", "4e", 0.1102, 0.669, 0.6216], ["O", "4e", 0.2112, 0.5128, 0.2573], ["O", "4e", 0.3131, 0.6122, 0.0233], ["O", "4e", 0.4251, 0.2298, 0.1353]], "relaxed_in": "r²SCAN", "starting_structure": "a guess, made by putting other elements into another crystal's structure, and relaxing or resizing it with learned potentials"}, "values": {"refractive_index_at_long_wavelengths": 1.99, "electronic_permittivity": 3.95, "refractive_index_at_589_nm": 2.05, "refractive_index_at_589_nm_by_polarisation": {"along b": 2.02, "perpendicular to the ab plane": 2.04, "along a": 2.1}, "birefringence_at_long_wavelengths": 0.076, "birefringence_at_589_nm": 0.085, "abbe_number": 20, "onset_of_direct_absorption_at_1_per_μm_eV": 4.41, "onset_above_band_gap_eV": 0.04, "onset_of_direct_absorption_at_10_per_μm_eV": 4.53, "direct_absorption_at_589_nm_per_μm": 0, "efficiency_of_an_ideal_solar_cell_0.5_μm_thick_by_direct_absorption_percent": 0.0}, "measured": ["Measured on BaCrO4 (hashemite, Pnma): refractive index 1.96 (at 589 nm, orthorhombic)."], "ground_state": {"method": "r²SCAN", "program": "dft", "energy_above_hull_meV_per_atom": 0, "magnetic_order": "none"}, "notes_on_the_results": {"notes": ["Every transition is moved up by 1.15 eV, which makes the least direct gap 4.41 eV, as in HSE06. The band gap in HSE06 is 4.37 eV, and without phonons nothing is absorbed between the two.", "The transition across r²SCAN's least direct gap, at a point near k = (0.5, 0.1, 0), is weak: its Kane energy 2|p|²/m is 0.30 eV, as a mean over polarisations. The first transition at that point whose mean Kane energy is 1 eV or more lies 2.25 eV higher.", "Some polarisation reaches 1 per μm at 4.41 eV, and at 4.50 eV all of them do, a spread of 0.09 eV. The first polarisation lies perpendicular to the bc plane and the last at 14° from c, 78° apart.", "Up to 11 eV, the mean ε₂, smoothed by 0.1 eV, has peaks of 7.0 at 4.9 eV, 4.6 at 6.7 eV, 6.0 at 8.1 eV and 4.0 at 9.8 eV."]}, "run_times": {"this_property": ["HSE06 single point with band energies (24 atoms, 16 k-points, bands at 9 k-points): 29 s on 16 vCPUs (AMD EPYC).", "r²SCAN single point with independent-particle optics (24 atoms, 40 k-points, 216 bands, k·p interpolation between the k-points): 99 s on 4 vCPUs (AMD EPYC).", "r²SCAN single point with independent-particle optics (24 atoms, 40 k-points, 1 k-point for the optics, 80 empty bands): 38 s on 4 vCPUs (AMD EPYC).", "Together these used 17 vCPU-minutes."]}}